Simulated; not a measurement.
{"formula": "ScPuO3", "space_group": "Pnma", "property": "altermagnetism and spin splitting", "method": {"name": "r²SCAN+U (U = 1 eV on Pu)", "program": "dft", "known_error": "Its classing of a given order agreed with a second analysis for all 137 antiferromagnets in our tests, so it is as sure as the calculated order and structure."}, "notes": ["The values leave out spin–orbit coupling.", "The remaining notes are on the crystal's structure and ground state.", "The moments on plutonium are the spins alone, without the orbital moment, which opposes the spin and is usually as large or larger. The real moments on plutonium, and their order, may be quite different, or they may vanish. With five 5f electrons plutonium's real moment is about 1 μB at most, and with six it is zero, so a larger spin here doesn't mean a larger real moment.", "With spin–orbit coupling a gap in r²SCAN+U is usually too narrow, so it needn't be nearer the real one than the gap without.", "r²SCAN+U can choose the wrong magnetic order, or give one to a crystal that really has none."], "structure": {"cell": {"a": 5.788, "b": 7.963, "c": 5.612}, "sites": [["Sc", "4a", 0, 0, 0], ["Pu", "4c", 0.0493, 0.25, 0.491], ["O", "4c", 0.4622, 0.25, 0.6044], ["O", "8d", 0.1925, 0.5517, 0.6915]], "relaxed_in": "r²SCAN+U (U = 1 eV on Pu)", "starting_structure": "a calculated one from the Open Quantum Materials Database"}, "values": {"is_altermagnet": false, "largest_spin_moment_within_a_sphere_μB": 4.38, "best_other_order_less_best_altermagnet_meV_per_magnetic_atom": -1.3}, "ground_state": {"method": "r²SCAN+U", "program": "dft", "energy_above_hull_meV_per_atom": 0, "magnetic_order": "antiferromagnetic"}, "notes_on_the_results": {"notes": ["In the calculated order, spins are opposed in all of the Pu–Pu pairs at 3.96 Å and in all at 4.02 Å. The real crystal's pattern can be another.", "It isn't an altermagnet, since an inversion takes one spin's atoms to the other's, which makes the two spins' bands the same at every k-point. Of the orders that were searched, the best altermagnet lies 1.3 meV per Pu higher. That compares the best order of each sort on the structure and k-points of the search's rougher runs, and so leaves out what each gains by relaxing."]}}